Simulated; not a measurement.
{"formula": "RbKIn2Cl8", "space_group": "I-4", "property": "Bader charges", "method": {"name": "r²SCAN+rVV10, with Bader's analysis of the density", "program": "our DFT code", "known_error": "In our tests on over 100 crystals, our DFT code's and VASP's mean charges of an element differed by 0.01 e in the median, and by about 0.3 e at most, in perchlorates, where our DFT code's match a calculation with all the electrons."}, "notes": ["A Bader charge is not an oxidation state: in a salt it's usually smaller, and in an alloy it also counts how the atoms share the space.", "Our own script averages the atoms' charges, and gives any maximum of the density on a bond between two like atoms of a non-metal or metalloid to those atoms.", "The remaining notes are on the crystal's structure and ground state.", "The gap of a halide in r²SCAN+rVV10 is typically 25 to 35% too narrow, by our tests."], "values": {"mean_charges_e": {"Rb": 0.87, "K": 0.88, "In": 1.71, "Cl": -0.65}, "mean_basin_volumes_Å3": {"Rb": 26.5, "K": 21.1, "In": 16.1, "Cl": 34.1}}, "structure": {"cell": {"a": 6.912, "c": 15.11}, "sites": [["Rb", "2a", 0, 0, 0], ["K", "2c", 0, 0.5, 0.25], ["In", "2b", 0, 0, 0.5], ["In", "2d", 0, 0.5, 0.75], ["Cl", "8g", 0.1571, 0.24, 0.4123], ["Cl", "8g", 0.1659, 0.7393, 0.8346]], "relaxed_in": "r²SCAN+rVV10", "starting_structure": "a calculated one from the Alexandria database"}, "ground_state": {"method": "r²SCAN+rVV10", "program": "our DFT code", "energy_above_hull_meV_per_atom": 29, "magnetic_order": "none"}, "notes_on_the_results": {"notes": ["The basins leave out 2% of the cell, where the density is under 0.001 electrons per bohr³."]}, "run_times": {"this_property": ["Our DFT code, r²SCAN+rVV10 single point with Bader charges (12 atoms, 128 k-points): 79 s on 4 vCPUs (Intel Xeon)."]}}